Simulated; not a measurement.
{"material": "Hf₃Rh₅ on GaSb(001)", "family": "metallic compounds on III–V and II–VI semiconductors", "design": {"semiconductor": "GaSb", "face": "(001)", "contact": "Hf3Rh5"}, "name": "Hf₃Rh₅ on GaSb(001)", "semiconductor": "GaSb", "semiconductor_face": "(001)", "contact": "Hf3Rh5", "contact_structure": "relaxed from COD 1523697", "contact_space_group": "Pbam", "spin": "none, so any magnetic order is left out", "terminating_element": null, "segregated_element": null, "method": "Periodic cells of alternating semiconductor and contact, each with two interfaces and its own orientation of the contact, which takes the strain. The learned potential PET-MAD chose each cell's endings and arrangement. Our DFT code then relaxed all but the semiconductor's middle in r²SCAN (PAW, 480 eV). A barrier joins r²SCAN's Fermi level to the bulk's HSE06 band edges through the electrostatic potential in that middle, with spin–orbit coupling in the valence edge. It and the interface energy are means of the cell's two interfaces. The interface energy is against the bulk semiconductor and the strained contact, whose strain energy is the learned potential's, at the chemical potentials given, and against the pure element for any added atoms. A relaxation has settled once its forces are under 0.12 eV/Å and the next step promises under 0.03 eV, or once they are under 0.35 eV/Å and two steps have gained under 0.03 eV.", "check_against_measurements": {"summary": "This method failed its comparison with measurements on such contacts. Against 47 published barriers of cleanly laid contacts on III–V crystals, nearly all pure metals and two on an antimony-covered face, it was 0.30 eV off (root mean square), and 0.19 eV too low on average. The difference between two contacts on one crystal was 0.22 eV off, which is worse than the 0.17 eV of predicting none, though the difference between two semiconductors under one metal did beat that. These compounds, the ordered alloys and interface energies are unchecked. So these values are this method's, and aren't known to be a real contact's.", "properties": {}}, "notes": ["every interface is clean and at 0 K; the search lets the outer 3 to 4 Å of each crystal mix, which for a reactive metal can take up most or all of the contact, as that may be only 11 Å thick", "the search is short and can miss the lowest arrangement, and the barriers have no image lowering or band bending", "the k-mesh is shifted to leave out the zone's centre, so states at a band's very edge aren't sampled; a negative barrier means that the Fermi level lies in the band, and its size is rough", "VASP supplied the band edges' small steps from the k-mesh to the true extrema, and the spin–orbit shift"], "caution": "Some of these results are doubtful; see the notes after them.", "electron_barrier_eV": 0.34, "hole_barrier_eV": 0.19, "hse06_band_gap_eV": 0.54, "interface_energy_J_per_m2": 0.63, "values_are": "means over the cells", "cells_without_a_result": 0, "barrier_standard_error_eV": 0.2, "barrier_standard_error_is": "from the difference between a cell's two interfaces", "chemical_potentials_against_the_elements_eV": {"Ga": -0.23, "Sb": -0.23, "Hf": -1.26, "Rh": -0.76}, "cells": [{"contact_face": "(110)", "contact_strains_percent": [6.7, 1.6], "area_angstrom2": 112.8, "formula": "Ga48Hf36Rh60Sb47", "electron_barrier_eV": 0.34, "hole_barrier_eV": 0.19, "interface_energy_J_per_m2": 0.63, "rough_electron_barriers_at_the_semiconductors_upper_and_lower_faces_from_the_field_in_its_middle_eV": [0.14, 0.55], "k_mesh": [4, 2, 1], "largest_force_eV_per_angstrom": 0.048, "relaxation_settled": true, "thickest_mixed_layer_angstrom": 1.6, "contact_atoms": 96, "contact_atoms_over_3.6_angstrom_from_the_semiconductors": 58, "structure_from_the_learned_potential": {"lattice_angstrom": [[8.672, 0.0, 0.0], [0.0, 13.008, 0.0], [2.262, -5.964, 37.704]], "species": ["Rh", "Rh", "Rh", "Rh", "Hf", "Hf", "Rh", "Rh", "Rh", "Rh", "Hf", "Hf", "Hf", "Hf", "Rh", "Rh", "Rh", "Rh", "Hf", "Hf", "Ga", "Rh", "Rh", "Ga", "Ga", "Ga", "Sb", "Rh", "Rh", "Ga", "Sb", "Ga", "Sb", "Sb", "Sb", "Sb", "Sb", "Ga", "Ga", "Ga", "Ga", "Ga", "Ga", "Sb", "Sb", "Sb", "Sb", "Sb", "Sb", "Ga", "Ga", "Ga", "Ga", "Ga", "Ga", "Sb", "Sb", "Sb", "Sb", "Sb", "Sb", "Ga", "Ga", "Ga", "Ga", "Ga", "Ga", "Sb", "Sb", "Sb", "Sb", "Sb", "Sb", "Ga", "Ga", "Ga", "Ga", "Ga", "Ga", "Sb", "Sb", "Sb", "Sb", "Sb", "Sb", "Ga", "Ga", "Ga", "Ga", "Ga", "Ga", "Sb", "Sb", "Sb", "Sb", "Sb", "Sb", "Ga", "Ga", "Ga", "Ga", "Ga", "Ga", "Sb", "Sb", "Sb", "Sb", "Sb", "Sb", "Ga", "Ga", "Ga", "Ga", "Ga", "Ga", "Sb", "Sb", "Sb", "Sb", "Hf", "Hf", "Rh", "Rh", "Hf", "Hf", "Rh", "Rh", "Rh", "Rh", "Rh", "Rh", "Hf", "Hf", "Rh", "Rh", "Rh", "Rh", "Hf", "Hf", "Hf", "Hf", "Rh", "Rh", "Rh", "Rh", "Hf", "Hf", "Rh", "Rh", "Rh", "Rh", "Hf", "Hf", "Rh", "Rh", "Rh", "Rh", "Hf", "Hf", "Rh", "Rh", "Rh", "Rh", "Hf", "Hf", "Rh", "Rh", "Rh", "Rh", "Hf", "Hf", "Hf", "Hf", "Rh", "Rh", "Rh", "Rh", "Hf", "Hf", "Rh", "Rh", "Rh", "Rh", "Hf", "Hf", "Rh", "Rh", "Rh", "Rh", "Hf", "Hf"], "cartesian_positions_angstrom": [[6.447, 8.375, -15.34], [2.143, 8.397, -15.31], [4.269, 0.285, -15.013], [8.64, 0.216, -14.852], [4.235, 10.185, -14.833], [0.031, 10.114, -14.827], [6.446, 2.351, -14.372], [2.13, 2.315, -14.366], [8.664, 4.563, -14.226], [4.222, 4.582, -14.182], [6.404, 6.133, -13.823], [2.187, 6.406, -13.555], [6.336, 12.785, -13.486], [2.226, 12.7, -13.467], [8.56, 7.761, -13.332], [4.382, 7.997, -13.24], [6.489, 10.099, -13.181], [1.985, 9.881, -12.881], [8.63, 2.243, -12.79], [4.277, 2.263, -12.78], [8.613, 11.348, -12.484], [2.1, 4.042, -12.277], [6.457, 4.025, -12.244], [4.237, 10.859, -12.217], [8.62, 5.314, -11.863], [4.292, 5.175, -11.672], [6.531, 8.076, -11.568], [4.3, 0.09, -11.094], [8.628, 0.199, -10.971], [2.139, 1.462, -10.884], [0.917, 8.353, -10.911], [6.446, 1.467, -10.867], [3.688, 7.622, -10.638], [6.494, 11.429, -10.501], [2.087, 11.491, -10.385], [2.133, 3.903, -9.714], [6.488, 3.926, -9.69], [4.344, 0.083, -8.647], [8.614, 0.14, -8.555], [7.855, 8.756, -8.527], [5.207, 8.7, -8.437], [4.312, 4.344, -8.256], [8.656, 4.376, -8.251], [4.333, 2.11, -6.862], [4.357, 6.584, -6.893], [4.357, 10.889, -7.003], [-0.001, 2.167, -6.829], [-0.015, 6.635, -6.929], [-0.025, 10.908, -6.992], [6.504, 10.84, -5.366], [6.504, 2.168, -5.366], [6.504, 6.504, -5.366], [2.168, 10.84, -5.366], [2.168, 2.168, -5.366], [2.168, 6.504, -5.366], [6.504, 13.008, -3.833], [6.504, 4.336, -3.833], [6.504, 8.672, -3.833], [2.168, 13.008, -3.833], [2.168, 4.336, -3.833], [2.168, 8.672, -3.833], [0.0, 8.672, -2.3], [0.0, 0.0, -2.3], [0.0, 4.336, -2.3], [4.336, 8.672, -2.3], [4.336, 0.0, -2.3], [4.336, 4.336, -2.3], [0.0, 10.84, -0.766], [0.0, 2.168, -0.766], [0.0, 6.504, -0.766], [4.336, 10.84, -0.766], [4.336, 2.168, -0.766], [4.336, 6.504, -0.766], [2.168, 6.504, 0.766], [2.168, 10.84, 0.766], [2.168, 2.168, 0.766], [6.504, 6.504, 0.766], [6.504, 10.84, 0.766], [6.504, 2.168, 0.766], [2.168, 8.672, 2.3], [2.168, 13.008, 2.3], [2.168, 4.336, 2.3], [6.504, 8.672, 2.3], [6.504, 13.008, 2.3], [6.504, 4.336, 2.3], [4.336, 4.336, 3.833], [4.336, 8.672, 3.833], [4.336, 0.0, 3.833], [0.0, 4.336, 3.833], [0.0, 8.672, 3.833], [0.0, 0.0, 3.833], [4.336, 6.504, 5.366], [4.336, 10.84, 5.366], [4.336, 2.168, 5.366], [0.0, 6.504, 5.366], [0.0, 10.84, 5.366], [0.0, 2.168, 5.366], [6.5, 2.211, 6.877], [6.502, 6.501, 6.897], [6.505, 10.784, 6.924], [2.164, 2.211, 6.877], [2.166, 6.501, 6.897], [2.169, 10.784, 6.924], [6.528, 0.038, 8.334], [2.191, 0.038, 8.335], [2.198, 4.375, 8.484], [6.534, 4.375, 8.484], [6.555, 8.574, 8.549], [2.218, 8.574, 8.548], [4.372, 0.017, 9.857], [0.036, 0.017, 9.858], [0.038, 4.976, 10.008], [4.374, 4.977, 10.007], [4.428, 8.206, 10.217], [0.093, 8.208, 10.218], [2.827, 10.846, 10.929], [7.16, 10.846, 10.931], [4.373, 2.224, 11.486], [0.037, 2.224, 11.486], [6.548, 4.5, 12.0], [2.214, 4.5, 12.0], [4.412, 6.387, 12.039], [0.076, 6.388, 12.038], [6.605, 8.042, 12.22], [2.269, 8.045, 12.222], [4.388, 12.584, 12.334], [0.05, 12.586, 12.335], [0.18, 9.582, 12.62], [4.519, 9.582, 12.619], [2.193, 1.944, 13.112], [6.53, 1.943, 13.112], [2.182, 11.693, 13.632], [6.521, 11.693, 13.635], [4.363, 3.934, 13.704], [0.026, 3.935, 13.699], [6.568, 6.051, 14.07], [2.236, 6.05, 14.07], [4.36, 1.136, 14.52], [0.023, 1.139, 14.524], [0.071, 7.637, 14.58], [4.406, 7.643, 14.581], [2.238, 9.18, 14.766], [6.577, 9.179, 14.765], [0.028, 11.334, 15.087], [4.364, 11.332, 15.083], [2.2, 3.604, 15.372], [6.538, 3.605, 15.37], [2.194, 0.495, 15.806], [6.531, 0.494, 15.808], [0.051, 5.407, 16.074], [4.39, 5.406, 16.082], [2.234, 7.061, 16.867], [6.557, 7.067, 16.865], [0.049, 9.035, 16.873], [4.385, 9.04, 16.882], [0.043, 2.524, 16.889], [4.376, 2.508, 16.881], [2.215, 10.936, 16.898], [6.543, 10.934, 16.899], [0.037, 12.578, 17.574], [4.369, 12.58, 17.568], [2.202, 4.526, 17.868], [6.577, 4.526, 17.866], [2.203, 1.414, 18.283], [6.563, 1.424, 18.28], [0.065, 6.624, 18.588], [4.381, 6.632, 18.609], [2.226, 8.802, 18.885], [6.543, 8.814, 18.892], [0.05, 10.417, 19.227], [4.377, 10.468, 19.254], [0.057, 3.93, 19.272], [4.384, 3.946, 19.209], [2.199, 12.011, 19.566], [6.555, 12.016, 19.555], [0.042, 1.172, 19.875], [4.389, 1.184, 19.857], [2.195, 6.438, 20.255], [6.579, 6.415, 20.188], [2.236, 3.196, 20.509], [6.539, 3.225, 20.515], [0.061, 8.212, 20.881], [4.372, 8.23, 20.871], [2.22, 9.798, 21.542], [6.543, 9.868, 21.534], [0.03, 11.812, 21.565], [4.39, 11.854, 21.631], [0.044, 5.377, 21.726], [4.398, 5.411, 21.61], [2.267, 0.71, 21.652], [6.5, 0.732, 21.638]]}, "structure_relaxed_in_r2scan": {"lattice_angstrom": [[8.672, 0.0, 0.0], [0.0, 13.008, 0.0], [2.261, -5.864, 37.717]], "species": ["Rh", "Rh", "Rh", "Rh", "Hf", "Hf", "Rh", "Rh", "Rh", "Rh", "Hf", "Hf", "Hf", "Hf", "Rh", "Rh", "Rh", "Rh", "Hf", "Hf", "Ga", "Rh", "Rh", "Ga", "Ga", "Ga", "Sb", "Rh", "Rh", "Ga", "Sb", "Ga", "Sb", "Sb", "Sb", "Sb", "Sb", "Ga", "Ga", "Ga", "Ga", "Ga", "Ga", "Sb", "Sb", "Sb", "Sb", "Sb", "Sb", "Ga", "Ga", "Ga", "Ga", "Ga", "Ga", "Sb", "Sb", "Sb", "Sb", "Sb", "Sb", "Ga", "Ga", "Ga", "Ga", "Ga", "Ga", "Sb", "Sb", "Sb", "Sb", "Sb", "Sb", "Ga", "Ga", "Ga", "Ga", "Ga", "Ga", "Sb", "Sb", "Sb", "Sb", "Sb", "Sb", "Ga", "Ga", "Ga", "Ga", "Ga", "Ga", "Sb", "Sb", "Sb", "Sb", "Sb", "Sb", "Ga", "Ga", "Ga", "Ga", "Ga", "Ga", "Sb", "Sb", "Sb", "Sb", "Sb", "Sb", "Ga", "Ga", "Ga", "Ga", "Ga", "Ga", "Sb", "Sb", "Sb", "Sb", "Hf", "Hf", "Rh", "Rh", "Hf", "Hf", "Rh", "Rh", "Rh", "Rh", "Rh", "Rh", "Hf", "Hf", "Rh", "Rh", "Rh", "Rh", "Hf", "Hf", "Hf", "Hf", "Rh", "Rh", "Rh", "Rh", "Hf", "Hf", "Rh", "Rh", "Rh", "Rh", "Hf", "Hf", "Rh", "Rh", "Rh", "Rh", "Hf", "Hf", "Rh", "Rh", "Rh", "Rh", "Hf", "Hf", "Rh", "Rh", "Rh", "Rh", "Hf", "Hf", "Hf", "Hf", "Rh", "Rh", "Rh", "Rh", "Hf", "Hf", "Rh", "Rh", "Rh", "Rh", "Hf", "Hf", "Rh", "Rh", "Rh", "Rh", "Hf", "Hf"], "cartesian_positions_angstrom": [[6.465, 8.276, -15.351], [2.144, 8.297, -15.313], [4.266, 0.209, -15.08], [8.644, 0.12, -14.948], [4.251, 10.058, -14.846], [0.01, 10.03, -14.85], [6.445, 2.363, -14.387], [2.139, 2.311, -14.385], [8.685, 4.464, -14.271], [4.227, 4.515, -14.218], [6.444, 6.0, -13.832], [2.163, 6.294, -13.567], [6.353, 12.796, -13.59], [2.211, 12.721, -13.56], [8.574, 7.733, -13.34], [4.423, 7.827, -13.284], [6.466, 10.037, -13.192], [2.042, 9.896, -12.95], [8.633, 2.158, -12.776], [4.284, 2.209, -12.761], [8.605, 11.391, -12.583], [2.103, 3.972, -12.259], [6.455, 3.949, -12.223], [4.259, 10.998, -12.323], [8.619, 5.193, -11.872], [4.292, 5.131, -11.71], [6.565, 8.028, -11.585], [4.307, 0.097, -11.082], [8.629, 0.156, -10.978], [2.134, 1.436, -10.868], [1.022, 8.376, -10.929], [6.462, 1.458, -10.849], [3.746, 7.538, -10.597], [6.503, 11.39, -10.61], [2.069, 11.414, -10.512], [2.126, 3.846, -9.664], [6.479, 3.927, -9.648], [4.37, 0.194, -8.651], [8.585, 0.214, -8.566], [7.819, 8.774, -8.497], [5.221, 8.753, -8.379], [4.296, 4.413, -8.26], [8.656, 4.426, -8.252], [4.333, 2.178, -6.848], [4.353, 6.636, -6.876], [4.346, 10.949, -7.011], [-0.004, 2.214, -6.82], [-0.012, 6.675, -6.921], [-0.027, 10.936, -7.008], [6.504, 10.84, -5.366], [6.504, 2.168, -5.366], [6.504, 6.504, -5.366], [2.168, 10.84, -5.366], [2.168, 2.168, -5.366], [2.168, 6.504, -5.366], [6.504, 13.008, -3.833], [6.504, 4.336, -3.833], [6.504, 8.672, -3.833], [2.168, 13.008, -3.833], [2.168, 4.336, -3.833], [2.168, 8.672, -3.833], [0.0, 8.672, -2.3], [0.0, 0.0, -2.3], [0.0, 4.336, -2.3], [4.336, 8.672, -2.3], [4.336, 0.0, -2.3], [4.336, 4.336, -2.3], [0.0, 10.84, -0.766], [0.0, 2.168, -0.766], [0.0, 6.504, -0.766], [4.336, 10.84, -0.766], [4.336, 2.168, -0.766], [4.336, 6.504, -0.766], [2.168, 6.504, 0.766], [2.168, 10.84, 0.766], [2.168, 2.168, 0.766], [6.504, 6.504, 0.766], [6.504, 10.84, 0.766], [6.504, 2.168, 0.766], [2.168, 8.672, 2.3], [2.168, 13.008, 2.3], [2.168, 4.336, 2.3], [6.504, 8.672, 2.3], [6.504, 13.008, 2.3], [6.504, 4.336, 2.3], [4.336, 4.336, 3.833], [4.336, 8.672, 3.833], [4.336, 0.0, 3.833], [0.0, 4.336, 3.833], [0.0, 8.672, 3.833], [0.0, 0.0, 3.833], [4.336, 6.504, 5.366], [4.336, 10.84, 5.366], [4.336, 2.168, 5.366], [0.0, 6.504, 5.366], [0.0, 10.84, 5.366], [0.0, 2.168, 5.366], [6.506, 2.202, 6.881], [6.508, 6.527, 6.908], [6.507, 10.778, 6.925], [2.17, 2.202, 6.881], [2.171, 6.526, 6.908], [2.171, 10.778, 6.925], [6.513, 0.024, 8.342], [2.177, 0.024, 8.342], [2.206, 4.365, 8.489], [6.542, 4.365, 8.488], [6.541, 8.595, 8.58], [2.205, 8.594, 8.58], [4.346, 0.03, 9.881], [0.01, 0.032, 9.882], [0.045, 4.99, 9.98], [4.381, 4.991, 9.982], [4.383, 8.201, 10.235], [0.047, 8.203, 10.235], [2.227, 10.912, 11.047], [6.569, 10.913, 11.047], [4.39, 2.221, 11.511], [0.053, 2.223, 11.511], [6.558, 4.449, 12.002], [2.22, 4.448, 12.002], [4.39, 6.362, 12.022], [0.052, 6.366, 12.02], [6.554, 8.003, 12.216], [2.225, 8.002, 12.216], [4.383, 12.511, 12.317], [0.048, 12.519, 12.319], [0.058, 9.559, 12.57], [4.393, 9.558, 12.575], [2.22, 1.87, 13.129], [6.558, 1.873, 13.131], [2.213, 11.765, 13.738], [6.556, 11.764, 13.738], [4.388, 3.89, 13.718], [0.053, 3.894, 13.72], [6.555, 6.001, 14.057], [2.226, 6.001, 14.057], [4.388, 1.127, 14.542], [0.052, 1.139, 14.556], [0.056, 7.639, 14.55], [4.39, 7.647, 14.564], [2.221, 9.192, 14.768], [6.562, 9.191, 14.767], [0.05, 11.299, 15.125], [4.386, 11.292, 15.117], [2.225, 3.577, 15.384], [6.556, 3.576, 15.382], [2.22, 0.515, 15.846], [6.558, 0.509, 15.845], [0.055, 5.43, 16.039], [4.394, 5.415, 16.049], [2.22, 7.066, 16.823], [6.56, 7.071, 16.822], [0.054, 9.036, 16.84], [4.387, 9.047, 16.85], [0.055, 2.56, 16.894], [4.392, 2.536, 16.869], [2.227, 10.966, 16.921], [6.547, 10.962, 16.924], [0.052, 12.592, 17.599], [4.386, 12.606, 17.591], [2.182, 4.586, 17.858], [6.606, 4.584, 17.858], [2.219, 1.446, 18.3], [6.567, 1.452, 18.295], [0.063, 6.666, 18.565], [4.381, 6.69, 18.555], [2.236, 8.831, 18.849], [6.536, 8.839, 18.851], [0.053, 10.4, 19.207], [4.383, 10.489, 19.256], [0.06, 3.942, 19.299], [4.394, 3.992, 19.155], [2.197, 12.011, 19.571], [6.573, 12.02, 19.564], [0.054, 1.15, 19.891], [4.398, 1.162, 19.888], [2.215, 6.447, 20.213], [6.565, 6.428, 20.161], [2.269, 3.193, 20.499], [6.524, 3.203, 20.509], [0.061, 8.236, 20.867], [4.37, 8.242, 20.848], [2.22, 9.79, 21.526], [6.549, 9.867, 21.522], [0.047, 11.803, 21.55], [4.389, 11.848, 21.603], [0.034, 5.389, 21.675], [4.405, 5.37, 21.584], [2.267, 0.731, 21.653], [6.518, 0.74, 21.656]]}}], "notes_on_the_results": {"notes": ["at electron barriers under 0.20 eV the Fermi level is inside r²SCAN's own conduction band, whose electrons may hold the barrier up", "in its cell the two crystals have mixed, so the interface isn't abrupt: the barrier there is that of the mixed layer found, and not of the contact's own crystal and face, and the interface energy includes the heat of that reaction, as far as this thin cell and short search let it go", "the calculated gap is 0.2 to 0.4 eV narrower than the measured one"]}, "run_times": ["structure search with the learned potential PET-MAD (191 atoms): 1,062 s on 16 vCPUs (AMD EPYC).", "r²SCAN relaxation in our DFT code (191 atoms): 655 s on 60 vCPUs (AMD EPYC).", "r²SCAN single point in our DFT code (191 atoms): 473 s on 60 vCPUs (AMD EPYC)."]}